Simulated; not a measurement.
{"formula": "MgMn3Pd12", "space_group": "P4/mmm", "property": "relaxed structure and formation energy", "method": {"name": "r²SCAN", "program": "dft", "known_error": "On magnetic metals in our tests, it missed measured formation enthalpies by 0.08 eV per atom and volumes by 2% on average. Its competing phases and elements may have used any of our builds. Put on one zero, their energies agreed within 0.13 meV per atom in nine of ten, but about one magnetic run in fifty ended in another state."}, "notes": ["A learned potential took the relaxation's first steps, and DFT finished it. No distortion of lower symmetry was looked for, except any that an order of spins or orbitals brings, so the crystal may be unstable against one.", "The hull is built from a list of measured and predicted phases of these elements, in the same method. Most of those were relaxed by a learned potential and then loosely by DFT, which in a few left the potential's cell as it was.", "In our tests the cohesive energies of 22 transition metals missed by 0.4 eV per atom on average, and a compound carries its elements' errors in proportion.", "The states at the Fermi level are averaged over about 0.1 eV.", "A label such as Mn1 counts that element's sites, in the structure's order.", "The formation energy is relative to hcp Mg, antiferromagnetic δ-Mn (lower in r²SCAN than its usual form) and fcc Pd (ferromagnetic in r²SCAN, unlike the real metal; the moments lower that metal by about 10 meV per Pd atom).", "Our list of phases has no other structure of this formula, so none was compared.", "r²SCAN can give a metal moments that are too large, or that the real one lacks, and can choose the wrong order."], "caution": "Some of these results are doubtful; see the notes after them.", "structure": {"cell": {"a": 3.907, "c": 15.647}, "sites": [["Mg", "1a", 0, 0, 0], ["Mn", "1b", 0, 0, 0.5], ["Mn", "2g", 0, 0, 0.251], ["Pd", "1c", 0.5, 0.5, 0], ["Pd", "1d", 0.5, 0.5, 0.5], ["Pd", "2h", 0.5, 0.5, 0.2512], ["Pd", "4i", 0, 0.5, 0.1272], ["Pd", "4i", 0, 0.5, 0.3756]], "relaxed_in": "r²SCAN", "before_relaxation": {"source": "a calculated one from the Alexandria database", "space_group": "P4/mmm", "cell": {"a": 3.936, "c": 15.713}, "sites": [["Mg", "1a", 0, 0, 0], ["Mn", "1b", 0, 0, 0.5], ["Mn", "2g", 0, 0, 0.2512], ["Pd", "1c", 0.5, 0.5, 0], ["Pd", "1d", 0.5, 0.5, 0.5], ["Pd", "2h", 0.5, 0.5, 0.2519], ["Pd", "4i", 0, 0.5, 0.128], ["Pd", "4i", 0, 0.5, 0.3758]]}}, "values": {"formation_energy_eV_per_atom": -0.386, "energy_above_hull_meV_per_atom": 4, "cohesive_energy_eV_per_atom": 4.17, "band_gap_eV": 0.0, "states_at_fermi_level_per_eV_per_atom": 0.86, "unenhanced_sommerfeld_coefficient_mJ_per_K2_per_mol_of_atoms": 2.03, "density_g_per_cm3": 10.19, "volume_Å3_per_atom": 14.93, "magnetic_order": "antiferromagnetic", "kind_of_order_is_decided_in_this_method": false, "net_moment_μB_per_formula_unit": 0.0, "dimensions_of_bonding": 3, "is_polar": false, "nearest_neighbours_Å": {"Mn–Pd": 2.75, "Pd–Pd": 2.75, "Mg–Pd": 2.76}, "neighbours": {"Mg": "12 Pd (4 at 2.76 and 8 at 2.79 Å) [cuboctahedron]", "Mn1 and Mn2": "12 Pd at 2.75 to 2.76 Å [cuboctahedron]", "Pd1": "4 Mg at 2.76 Å and 8 Pd at 2.79 Å [cuboctahedron]", "Pd2, Pd3 and Pd5": "8 Pd at 2.75 to 2.76 Å and 4 Mn at 2.76 Å [cuboctahedron]", "Pd4": "2 Mn at 2.75 Å, 8 Pd (2 at 2.75, 4 at 2.76 and 2 at 2.79 Å) and 2 Mg at 2.79 Å [cuboctahedron]"}, "shortest_distances_of_other_pairs_Å": {"Mn–Mn": 3.9, "Mg–Mg": 3.91, "Mg–Mn": 3.93}, "lowest_mixture_of_other_formulas": [{"formula": "MnPd3", "space_group": "I4/mmm", "share_of_atoms": 0.75, "formation_energy_eV_per_atom": -0.364, "structure_is_from": "the Materials Project"}, {"formula": "MgPd3", "space_group": "I4/mmm", "share_of_atoms": 0.25, "formation_energy_eV_per_atom": -0.471, "structure_is_from": "the Materials Project"}], "energy_above_that_mixture_meV_per_atom": 4}, "notes_on_the_results": {"notes": ["The relaxed crystal is itself among the listed phases, one from Alexandria.", "The magnetic order is undecided, since the lowest states are too close to rank with confidence."]}, "run_times": {"relaxation_and_ground_state": ["The learned potential PET-OMat, first guess at the structure, which DFT may not use (16 atoms): 7 s on 4 vCPUs (Intel Xeon).", "r²SCAN single point, 3 runs (16 atoms, spin-polarised): from 15 s (32 k-points) to 39 s (200 k-points, light settings) on 4 vCPUs (AMD EPYC), summing to 84 s.", "r²SCAN single point, 18 runs (spin-polarised): from 9 s (16 atoms, 243 k-points, light settings) to 1.9 min (32 atoms, 576 k-points) on 16 vCPUs, summing to 13 min.", "r²SCAN relaxation, 5 runs (spin-polarised, 4 steps): from 16 s (16 atoms, 196 k-points) to 4.9 min (32 atoms, 576 k-points) on 16 vCPUs, summing to 11 min.", "r²SCAN single point with band energies (32 atoms, 576 k-points, bands at 77 k-points, spin-polarised): 2.5 min on 16 vCPUs (AMD EPYC).", "Together these used 7.0 vCPU-hours."]}}